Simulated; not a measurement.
{"formula": "Y3Ni7B2", "space_group": "P6_3/mmc", "property": "optical response and colour of a metal", "method": {"name": "r²SCAN", "program": "dft", "known_error": "In our tests on 21 metals, its reflectance near 633 nm missed the measured one by 4 percentage points in the median, but by 19 to 28 in copper, TiN and AuAl₂, and in an earlier test by 38 in VN."}, "notes": ["The spectrum is that of independent particles, without local fields or spin–orbit coupling. The free electrons' damping isn't calculated, but taken as 0.1 eV. The transitions between bands are smeared by 0.1 eV, and their lifetimes, which would smooth peaks and dips, are left out.", "A reflectance is a flat surface's at normal incidence, and the colour is that of its mirror reflection in daylight. They and ε are means over polarisations. The film is free-standing and has that mean ε, and the sunlight is AM1.5G. The sphere is far smaller than the wavelength, and a value for a range is a mean over photon energy.", "The lowest plasmon is taken as the first energy at which ε₁ rises through zero with an ε₂ under 2, or under 5 if that zero is sharp. The strongest peak of energy loss can lie far higher. Over 8 eV ε₁ often grazes zero, so the plasmon can be many eV wide, and another zero could have counted. Its energy hasn't been tested against measurement."], "structure": {"cell": {"a": 5.06, "c": 14.189}, "sites": [["Y", "2c", "1/3", "2/3", 0.25], ["Y", "4f", "1/3", "2/3", 0.0318], ["Ni", "2a", 0, 0, 0], ["Ni", "12k", 0.1652, 0.3304, 0.6498], ["B", "2b", 0, 0, 0.25], ["B", "2d", "1/3", "2/3", 0.75]], "relaxed_in": "r²SCAN", "starting_structure": "a calculated one from the Materials Project"}, "values": {"unscreened_plasma_energy_of_free_electrons_eV": 2.68, "least_unscreened_plasma_energy_over_polarisations_eV": 2.54, "polarisation_of_plasmon_and_onset": "along c", "lowest_plasmon_eV": 10.44, "interband_onset_eV": null, "reflectance_percent": {"450 nm": 53, "550 nm": 53, "633 nm": 58, "650 nm": 59}, "permittivity_at_633_nm": {"ε1": -4.2, "ε2": 20}, "interband_ε2": {"0.5 eV": 60, "0.75 eV": 58, "1 eV": 45, "1.25 eV": 37, "1.5 eV": 30, "2 eV": 20, "3 eV": 13, "5 eV": 6.9}, "plasmonic_quality_−ε1/ε2_at_633_nm": 0.21, "colour_CIELAB": {"L*": 79, "a*": 2, "b*": 1, "C*": 3}, "sunlight_absorbed_by_an_opaque_piece_percent": 40, "daylight_through_a_10_nm_film_percent": 24, "width_of_hyperbolic_range_eV": 0.0, "absorption_of_a_small_sphere_in_water_um2_per_um3": {"400 to 700 nm": 16, "700 to 1350 nm": 4.5}, "mean_interband_ε2_from_800_to_2500_nm": 45}, "ground_state": {"method": "r²SCAN", "program": "dft", "energy_above_hull_meV_per_atom": 0, "magnetic_order": "none"}, "notes_on_the_results": {"notes": ["The free electrons' plasma energy is 2.68 eV (2.5 across c and 2.9 along c). The plasmon is given for light polarised along c, where the crystal conducts best. That polarisation's ε₁ first rises through zero at 0.50 eV, but with an ε₂ of 76 that is too damped to count as a plasmon. The lowest zero that is sharp, or has little loss, is the plasmon at 10.44 eV.", "For light polarised along c, the ε₂ of the transitions between bands is already over 1 at 0.3 eV, the lowest energy that is looked at, so no onset is given. A clear window, in which it stays under 1 just above the plasmon, is looked for only where the plasmon lies under 5 eV.", "At 633 nm, depending on the polarisation, it reflects 57% across c and 60% along c, a contrast of 2 points by the unrounded values.", "The absorption of a small sphere of it in water has no strong, clear peak between 0.5 and 5 eV, but rises to 72 μm² per μm³ by 5 eV. The sphere's plasmon needs ε₁ near −3.5 and a small ε₂.", "From 1.06 eV to 1.32 eV, ε₁ is negative for one polarisation and positive for another, and that is the widest of several such stretches. But to count as hyperbolic it has to be larger in size than ε₂ in both, and no such range is 0.05 eV wide. Within that stretch it comes nearest at 1.11 eV, where ε is −2.7 + 39i across c and 3.1 + 39i along c."]}, "run_times": {"this_property": ["r²SCAN single point with independent-particle optics (24 atoms, 243 k-points, 199 empty bands): 68 min on 4 vCPUs (AMD EPYC)."]}}